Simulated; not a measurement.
{"formula": "WO3", "space_group": "Cmcm", "property": "band gap under pressure", "method": {"name": "r²SCAN, from cells of slightly less and more volume with the shape and atoms relaxed, at 0 K", "program": "dft", "known_error": "In our tests of r²SCAN on nine mostly stiff crystals without moments, the gap's dE/d ln V was on average 1.0 eV from the measured one and its dE/dP 7 meV per GPa, though a soft crystal's error per GPa can be many times that."}, "notes": ["The slopes leave out spin–orbit coupling, which can change them.", "The remaining notes are on the crystal's structure and ground state.", "The gap in r²SCAN is typically 20 to 30% too narrow, by our tests.", "With spin–orbit coupling a gap in r²SCAN is usually too narrow, so it needn't be nearer the real one than the gap without."], "structure": {"cell": {"a": 5.469, "b": 5.505, "c": 7.431}, "sites": [["W", "4c", 0, 0.0637, 0.25], ["O", "4a", 0, 0, 0], ["O", "8g", 0.2526, 0.7699, 0.25]], "relaxed_in": "r²SCAN", "starting_structure": "a calculated one from the Materials Project"}, "values": {"gap_slope_with_pressure_meV_per_GPa": -24.2, "gap_slope_with_log_volume_eV": 3.7, "least_direct_gap_slope_with_log_volume_eV": 4.23, "hydrostatic_bulk_modulus_GPa": 153}, "measured": ["Measured on WO3 (P21/c): bulk modulus 27 GPa."], "ground_state": {"method": "r²SCAN", "program": "dft", "energy_above_hull_meV_per_atom": 0, "band_gap_eV": 1.9, "band_gap_with_spin_orbit_eV": 1.76, "magnetic_order": "none"}, "notes_on_the_results": {"notes": ["With 2% less and more volume (steps of 0.02 in ln V), and the shape and atoms relaxed, the pressure changes by +3.35 and −2.76 GPa, which is a bulk modulus of 153 GPa. Each 1% of volume changes a by 0.40%, b by 0.45% and c by 0.15%.", "The r²SCAN gap changes by −72 meV when squeezed and by +76 meV when stretched, so dE/d ln V is 3.70 eV and dE/dP is −24.2 meV per GPa.", "The least direct gap changes by −82 meV when squeezed and by +88 meV when stretched, so its dE/d ln V is 4.23 eV and its dE/dP is −27.7 meV per GPa."]}, "run_times": {"this_property": ["r²SCAN relaxation in a fixed cell, 8 runs (8 atoms, 392 k-points): from 5 s (2 steps) to 10 s (4 steps) on 16 vCPUs (AMD EPYC), summing to 61 s.", "r²SCAN single point with band energies, 3 runs (8 atoms, 72 k-points, bands at 59 k-points): 8 s each on 4 vCPUs (AMD EPYC), summing to 24 s.", "Together these used 18 vCPU-minutes."]}}